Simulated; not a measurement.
{"formula": "Co(VO)2(PO4)2·4H2O", "space_group": "P-1", "property": "band gap", "method": {"name": "HSE06, without phonons or spin–orbit coupling", "program": "dft", "known_error": "In our tests on 44 magnetic insulators of 3d metals, HSE06 missed the measured gap, mostly an edge of absorption, by 0.7 eV on average, and was usually too wide."}, "notes": ["Whether the gap is direct is judged in the zone of the magnetic cell, which is twice as large as the crystal's primitive cell and folds its bands.", "Excitations within a partly filled d shell can absorb light far below this gap.", "The remaining notes are on the crystal's structure and ground state.", "The crystal's structure is within 0.1 Å of space group I4/m.", "r²SCAN+U can choose the wrong magnetic order, or give one to a crystal that really has none.", "With a U, an order of the d orbitals can distort a crystal far more than it really does."], "caution": "The crystal's structure or ground state is in some doubt; see the notes after the results.", "structure": {"cell": {"a": 6.252, "b": 6.252, "c": 7.977, "alpha": 112.9, "beta": 112.57, "gamma": 90.01}, "sites": [["Co", "1a", 0, 0, 0], ["V", "2i", 0.2756, 0.2764, 0.5533], ["H", "2i", 0.1179, 0.3042, 0.885], ["H", "2i", 0.2428, 0.4178, 0.1232], ["H", "2i", 0.2983, 0.7601, 0.8815], ["H", "2i", 0.4193, 0.8827, 0.1199], ["P", "2i", 0.2501, 0.7498, 0.5001], ["O", "2i", 0.0137, 0.2968, 0.6372], ["O", "2i", 0.1581, 0.1575, 0.3138], ["O", "2i", 0.1917, 0.2702, 0.002], ["O", "2i", 0.2698, 0.8097, 0.0023], ["O", "2i", 0.2952, 0.6211, 0.6372], ["O", "2i", 0.3387, 0.0147, 0.6367], ["O", "2i", 0.3806, 0.6598, 0.3637]], "relaxed_in": "r²SCAN+U (U = 2.3 eV on Co and 1 eV on V)", "starting_structure": "a measured one from the Crystallography Open Database"}, "values": {"band_gap_eV": 4.09, "gap_type": "direct", "least_direct_gap_eV": 4.09, "sizes_of_the_largest_moments_within_atomic_spheres_μB": {"Co": 2.64, "V": 0.72}}, "ground_state": {"method": "r²SCAN+U", "program": "dft", "energy_above_hull_meV_per_atom": 0, "band_gap_eV": 2.4, "magnetic_order": "antiferromagnetic", "kind_of_order_is_decided_in_this_method": false}, "notes_on_the_results": {"notes": ["The remaining notes are on the crystal's structure and ground state.", "The crystal's relaxation began in space group I4/m with 27 atoms in the primitive cell, and didn't keep that symmetry.", "The magnetic order is undecided, since the lowest states are too close to rank with confidence.", "The gap depends on the order: in r²SCAN+U and on the same k-points, another state, with a net moment of 5.0 μB per formula unit, has a gap that is 0.21 eV narrower."]}, "run_times": {"this_property": ["HSE06 single point with band energies (54 atoms, 3×3×3 k-mesh, bands at 8 k-points, spin-polarised): 2.4 min on 32 vCPUs (AMD EPYC)."]}}